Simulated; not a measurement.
{"formula": "V12PtSi3", "space_group": "Pmmm", "property": "optical response and colour of a metal", "method": {"name": "r²SCAN", "program": "dft", "known_error": "In our tests on 21 metals, its reflectance near 633 nm missed the measured one by 4 percentage points in the median, but by 19 to 28 in copper, TiN and AuAl₂, and in an earlier test by 38 in VN."}, "notes": ["The spectrum is that of independent particles, without local fields or spin–orbit coupling. The free electrons' damping isn't calculated, but taken as 0.1 eV. The transitions between bands are smeared by 0.1 eV, and their lifetimes, which would smooth peaks and dips, are left out.", "A reflectance is a flat surface's at normal incidence, and the colour is that of its mirror reflection in daylight. They and ε are means over polarisations. The film is free-standing and has that mean ε, and the sunlight is AM1.5G. The sphere is far smaller than the wavelength, and a value for a range is a mean over photon energy.", "The lowest plasmon is taken as the first energy at which ε₁ rises through zero with an ε₂ under 2, or under 5 if that zero is sharp. The strongest peak of energy loss can lie far higher. Over 8 eV ε₁ often grazes zero, so the plasmon can be many eV wide, and another zero could have counted. Its energy hasn't been tested against measurement."], "structure": {"cell": {"a": 4.706, "b": 4.704, "c": 9.406}, "sites": [["V", "2m", 0, 0.2477, 0], ["V", "2n", 0, 0.2494, 0.5], ["V", "2s", 0.5, 0, 0.1218], ["V", "2s", 0.5, 0, 0.3698], ["V", "4x", 0.2469, 0.5, 0.2546], ["Pt", "1f", 0.5, 0.5, 0], ["Si", "1h", 0.5, 0.5, 0.5], ["Si", "2q", 0, 0, 0.2523]], "relaxed_in": "r²SCAN", "starting_structure": "a calculated one from the Alexandria database"}, "values": {"unscreened_plasma_energy_of_free_electrons_eV": 2.37, "least_unscreened_plasma_energy_over_polarisations_eV": 2.31, "polarisation_of_plasmon_and_onset": "none, as they are those of the mean ε", "lowest_plasmon_eV": 19.52, "interband_onset_eV": null, "reflectance_percent": {"450 nm": 59, "550 nm": 63, "633 nm": 64, "650 nm": 64}, "permittivity_at_633_nm": {"ε1": -4.4, "ε2": 34}, "interband_ε2": {"0.5 eV": 115, "0.75 eV": 65, "1 eV": 56, "1.25 eV": 48, "1.5 eV": 46, "2 eV": 33, "3 eV": 20, "5 eV": 9.6}, "plasmonic_quality_−ε1/ε2_at_633_nm": 0.13, "colour_CIELAB": {"L*": 83, "a*": 0, "b*": 3, "C*": 3}, "sunlight_absorbed_by_an_opaque_piece_percent": 35, "daylight_through_a_10_nm_film_percent": 14, "width_of_hyperbolic_range_eV": 0.0, "absorption_of_a_small_sphere_in_water_um2_per_um3": {"400 to 700 nm": 11, "700 to 1350 nm": 3.1}, "mean_interband_ε2_from_800_to_2500_nm": 60}, "ground_state": {"method": "r²SCAN", "program": "dft", "energy_above_hull_meV_per_atom": 0, "magnetic_order": "none"}, "notes_on_the_results": {"notes": ["The free electrons' plasma energy is 2.37 eV (2.5 along a, 2.3 along b and 2.3 along c). The mean ε₁ first rises through zero at 0.79 eV, but with an ε₂ of 63 that is too damped to count as a plasmon. The lowest zero that is sharp, or has little loss, is the plasmon at 19.52 eV.", "The mean ε₂ of the transitions between bands is already over 1 at 0.3 eV, the lowest energy that is looked at, so no onset is given. A clear window, in which it stays under 1 just above the plasmon, is looked for only where the plasmon lies under 5 eV.", "At 633 nm, depending on the polarisation, it reflects 64% along a, 65% along b and 63% along c, a contrast of 2 points.", "The absorption of a small sphere of it in water has no strong, clear peak between 0.5 and 5 eV, but rises to 56 μm² per μm³ by 5 eV. The sphere's plasmon needs ε₁ near −3.5 and a small ε₂.", "From 1.49 eV to 1.79 eV, ε₁ is negative for one polarisation and positive for another, and that is the widest of several such stretches. But to count as hyperbolic it has to be larger in size than ε₂ in both, and no such range is 0.05 eV wide. Within that stretch it comes nearest at 1.53 eV, where ε is 1.4 + 42i along a, 0.91 + 50i along b and −1.4 + 46i along c."]}, "run_times": {"this_property": ["r²SCAN single point with independent-particle optics (16 atoms, 294 k-points, 147-point k-mesh for the optics, 225 bands, k·p interpolation between the k-points): 2.5 min on 4 vCPUs (AMD EPYC)."]}}